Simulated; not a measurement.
{"property": "core-level binding energies and their shifts (XPS)", "surface": "amorphous Al₂O₃ with 7.2 OH per nm²", "species": "Si(OEt)4 (tetraethoxysilane), adsorbed whole. 1 of its O is bonded to 1 Al of the surface. It accepts 1 hydrogen bond.", "structure_from": "r²SCAN+rVV10 in our DFT code relaxed it, after a search with a learned potential. It's the lowest structure found in which the adsorbate stays whole, and its reactions, which may lead lower, weren't searched for. In that functional it lies at -1.59 eV from the clean slab and the free adsorbate.", "series": ["Core levels after adsorption of the compounds SiX4 on amorphous Al₂O₃ with 7.2 OH per nm², changing the ligands", "Core levels after adsorption of Si(OEt)4 on hydroxylated amorphous oxides, changing the oxide"], "slab": "The slab was cut from a glass that the learned potential PET-MAD-S 1.6 quenched from the melt, and that r²SCAN+rVV10 relaxed to zero stress. Its lower part is held, and carries three split water molecules. That potential placed the water, and annealed the slab, and r²SCAN+rVV10 then chose among several forms. The cell holds 2 copies of that patch, and the counts and areas in its description are for one. Here its cell has 72 Al, 126 O, 48 H, Si and 8 C in all, on 2.22 nm², which makes 0.45 of the added species per nm². This is one patch of 1.1 nm² of one glass, whose sites differ from each other and from other patches'. The clean face is metastable, as a rearranged form of a slab of 111 atoms lies about 1.0 eV lower in r²SCAN+rVV10.", "definition": "A binding energy is the energy that takes one electron out of that atom's core shell, with the other electrons relaxed and the nuclei held, as in the main line of an X-ray photoelectron spectrum (XPS). It counts from the clean face's vacuum level, with the substrate's own lines held where they are on the clean face, as spectra are aligned in practice. A measured spectrum counts from the sample's Fermi level, and so lies several eV lower, so it's the distances between the lines here, the substrate's included, that compare with one. A shift is this line less the other, so that a positive one is a higher binding energy. Its initial-state part is the change in the depth of the shell's Kohn–Sham level without a hole, and its final-state part is the rest, which is negative where the hole is better screened. Satellites, multiplets and vibrations are left out.", "method": "Plane-wave PAW DFT in VASP 6.6.1, in r²SCAN, HSE06 and PBEsol, all on that one structure, with a cutoff of 450 eV, real-space projectors, Gaussian smearing of 0.05 eV, the Γ point, and the Coulomb kernel cut off across the vacuum. The PAW files are Al_GW, O, H, Si_GW and C. Each energy is the difference of two self-consistent total energies, with and without the hole (ΔSCF). The hole is spherical and has no spin, and the rest of the core is frozen. The runs have no spin. The electron leaves the slab. Our own classical correction turns the thin slab, with a hole in every cell, into a thick solid with one hole. It treats the hole as a charge in a layered dielectric (after Komsa and Pasquarello, Phys. Rev. Lett. 110, 095505, 2013), whose permittivity is the slab's own answer to a field in r²SCAN. With a hole the bands' fillings are held, with few or no empty bands, so VASP's warnings of too few bands and of their order are expected. The energy is minimised until a step gains under 3 meV, or for at most 16 steps (twice, if those still gain over 30), in PBEsol from the ground state's orbitals, and then in each other functional from the last one's. That aims at the state which grows out of the ground state, though where the hole pulls an empty level down, electrons can drift into it. Charges are Bader's, from critic2, and count the hole's own. They're only a rough guide to a shift, since a hole makes its atom's basin swell, and the border between two atoms of one element moves easily. So a species' gain of Bader electrons overstates what the hole draws from the slab, most of all where its atom is bonded to the surface. A bond here is a distance within about 0.4 Å of the sum of two covalent radii.", "scale": "The calculation gives only differences, so each functional is made to match one measured line of each element, which no shift depends on: Si 2p3/2 at 107.1 eV in SiH4 gas (our estimate from the 107.3 eV that Ozaki et al., 2016 give for Si 2p, which we take for the doublet's centre); O 1s at 539.9 eV in H2O gas (as given by Ozaki et al., 2016); C 1s at 290.84 eV in CH4 gas (as given by Wang and Chong, 2025); Al 2p3/2 at 72.7 eV from the Fermi level in aluminium (as given by Preobrajenski et al., 2021), with HSE06 made to match r²SCAN on AlCl3 gas instead. ", "known_errors": "Our lab check was on OH, water and small molecules on oxides, half of them on TiO₂. r²SCAN missed 14 measured shifts between two lines of one element in one sample by 0.30 eV on average, or 11% of their mean size (HSE06 by 0.31 eV and PBEsol by 0.29 eV), and by 1.1 at most, and had the right sign in 14 of the 14 of 0.2 eV or more. It missed 4 distances between lines of unlike elements by 0.34 eV on average, or 0.16% (HSE06 by 0.26 eV and PBEsol by 0.53 eV), and by 0.5 at most. That met our own marks. It had no case like this one, with such a species on this sort of substrate, so these values' errors may be larger. The scale of Al is set in a metallic crystal, and carries over to other materials less well. On such scales r²SCAN's binding energies of gases were off from measurements by -0.1 to +0.1 eV for Sn, -1.2 to -0.3 eV for Ti, -1.1 to -0.3 eV for Cr, +0.3 to +0.4 eV for Fe and +0.2 to +0.9 eV for Co (at most 0.3%), and no other element was tested. A distance between such a line and another element's has that error too, and shifts between like compounds should be surer. On the molecules by which we chose the PAW files, r²SCAN's shifts differed on average from those of all-electron PySCF, whose whole core relaxes, by 0.18 eV for Si (7%; 6 molecules; 0.11 eV in the final-state part alone), 0.03 eV for O (2%; 8 molecules; 0.05 eV in the final-state part alone), 0.05 eV for C (1%; 10 molecules; 0.03 eV in the final-state part alone) and 0.15 eV for Al (6%; 6 molecules; 0.09 eV in the final-state part alone). In tests on a few insulators and semiconductors, a line moved by 0.03 eV on average and 0.16 at most with the holes twice as far apart, at the same coverage (21 holes, in PBEsol); by 0.03 eV on average and 0.10 at most with a thicker slab (9 holes, in PBEsol); by 0.01 eV on average and 0.08 at most with a finer k-mesh (15 holes, in PBEsol); by 0.03 eV on average and 0.13 at most with a cutoff of 600 eV and exact projectors (9 holes, in r²SCAN). Between our thin slabs of one compound, the distance of the substrate's own lines from each other varies by up to about 0.4 eV (0.7 in SrTiO₃). No shift of a surface species from a free molecule was checked against measurements, and such a one also has the error of the face's vacuum level. The lines are for this coverage, and include the field of the species in the other cells. In three PBEsol tests outside metals, a quarter of the coverage moved a line by 0.14 to 0.37 eV, or 14 to 27% of the species' change to the vacuum level. A line also depends on its structure: bonds 0.02 Å shorter moved one molecule's Hf 4f by 0.22 eV.", "substrate": {"about": "Its own lines are of a hole on one atom near the clean slab's middle, which is only 5 Å under its outermost atoms, moved by their initial-state shifts to the mean of that element's atoms there.", "binding_energy_eV": {"Al 2p3/2": {"r²SCAN": 79.2, "HSE06": 79.16, "PBEsol": 78.93}, "O 1s": {"r²SCAN": 536.03, "HSE06": 535.99, "PBEsol": 536.04}}, "standard_deviation_of_those_atoms'_levels_in_r²SCAN_eV": {"Al": 0.38, "O": 0.44}, "electronic_permittivity_in_the_slab's_middle_in_r²SCAN": 2.8, "change_of_the_vacuum_level_from_the_clean_face's_in_r²SCAN_eV": -0.61}, "lines": [{"line": "Si 2p3/2", "atom": "Si1", "which_is": "Si in Si(OEt)4, bonded to 4 O", "atoms_like_it_with_itself": 1, "bond_lengths_ang": {"O": [1.61, 1.62, 1.64, 1.67]}, "height_over_the_clean_face's_outermost_heavy_atom_ang": 0.7, "binding_energy_eV": {"r²SCAN": 108.3, "HSE06": 108.36, "PBEsol": 108.08}, "shifts": [{"from": "free Si(OEt)4's Si bonded to 4 O", "eV": {"r²SCAN": 0.8, "HSE06": 0.81, "PBEsol": 0.73}, "initial-state_part_in_r²SCAN_eV": 1.54, "final-state_part_in_r²SCAN_eV": -0.74}], "in_r²SCAN": {"bader_charge_without_and_with_the_hole_e": [3.2, 3.41], "species'_gain_of_bader_electrons_with_the_hole": 0.09, "correction_for_the_hole's_images_already_included_eV": 1.89}}, {"line": "O 1s", "atom": "O2", "which_is": "O in Si(OEt)4, bonded to C and Si, and to Al of the surface", "atoms_like_it_with_itself": 1, "bond_lengths_ang": {"C": [1.48], "Si": [1.67], "surface Al": [2.03]}, "height_over_the_clean_face's_outermost_heavy_atom_ang": 0.1, "binding_energy_eV": {"r²SCAN": 538.61, "HSE06": 538.6, "PBEsol": 538.64}, "shifts": [{"from": "the substrate's own line", "eV": {"r²SCAN": 2.58, "HSE06": 2.61, "PBEsol": 2.6}, "initial-state_part_in_r²SCAN_eV": 2.25, "final-state_part_in_r²SCAN_eV": 0.33}, {"from": "free Si(OEt)4's O bonded to C and Si", "eV": {"r²SCAN": 1.05, "HSE06": 1.06, "PBEsol": 0.98}, "initial-state_part_in_r²SCAN_eV": 2.01, "final-state_part_in_r²SCAN_eV": -0.96}], "in_r²SCAN": {"bader_charge_without_and_with_the_hole_e": [-1.42, -0.82], "species'_gain_of_bader_electrons_with_the_hole": 0.1, "correction_for_the_hole's_images_already_included_eV": 1.86}}, {"line": "C 1s", "atom": "C3", "which_is": "C in Si(OEt)4, bonded to 2 H, O and C", "atoms_like_it_with_itself": 4, "bond_lengths_ang": {"H": [1.08, 1.09], "O": [1.48], "C": [1.51]}, "height_over_the_clean_face's_outermost_heavy_atom_ang": 1.0, "binding_energy_eV": {"r²SCAN": 292.09, "HSE06": 292.16, "PBEsol": 292.01}, "shifts": [{"from": "free Si(OEt)4's C bonded to 2 H, O and C", "eV": {"r²SCAN": 0.09, "HSE06": 0.12, "PBEsol": 0.02}, "initial-state_part_in_r²SCAN_eV": 0.95, "final-state_part_in_r²SCAN_eV": -0.86}], "in_r²SCAN": {"bader_charge_without_and_with_the_hole_e": [0.47, -0.64], "species'_gain_of_bader_electrons_with_the_hole": 0.09, "range_of_the_like_atoms'_initial-state_shifts_from_this_one_eV": [-0.27, 0.19], "correction_for_the_hole's_images_already_included_eV": 1.89}}, {"line": "O 1s", "atom": "O4", "which_is": "O in Si(OEt)4, bonded to C and Si", "atoms_like_it_with_itself": 3, "bond_lengths_ang": {"C": [1.42], "Si": [1.62]}, "height_over_the_clean_face's_outermost_heavy_atom_ang": 2.3, "binding_energy_eV": {"r²SCAN": 538.02, "HSE06": 537.99, "PBEsol": 538.06}, "shifts": [{"from": "the substrate's own line", "eV": {"r²SCAN": 1.98, "HSE06": 2.0, "PBEsol": 2.02}, "initial-state_part_in_r²SCAN_eV": 1.35, "final-state_part_in_r²SCAN_eV": 0.63}, {"from": "free Si(OEt)4's O bonded to C and Si", "eV": {"r²SCAN": 0.46, "HSE06": 0.45, "PBEsol": 0.4}, "initial-state_part_in_r²SCAN_eV": 1.11, "final-state_part_in_r²SCAN_eV": -0.65}], "in_r²SCAN": {"bader_charge_without_and_with_the_hole_e": [-1.41, -0.8], "species'_gain_of_bader_electrons_with_the_hole": 0.08, "range_of_the_like_atoms'_initial-state_shifts_from_this_one_eV": [-0.11, 0.18], "correction_for_the_hole's_images_already_included_eV": 1.99}}, {"line": "C 1s", "atom": "C5", "which_is": "C in Si(OEt)4, bonded to 3 H and C", "atoms_like_it_with_itself": 4, "bond_lengths_ang": {"H": [1.09, 1.09, 1.09], "C": [1.51]}, "height_over_the_clean_face's_outermost_heavy_atom_ang": 1.8, "binding_energy_eV": {"r²SCAN": 290.51, "HSE06": 290.53, "PBEsol": 290.46}, "shifts": [{"from": "free Si(OEt)4's C bonded to 3 H and C", "eV": {"r²SCAN": 0.08, "HSE06": 0.08, "PBEsol": 0.02}, "initial-state_part_in_r²SCAN_eV": 0.77, "final-state_part_in_r²SCAN_eV": -0.69}], "in_r²SCAN": {"bader_charge_without_and_with_the_hole_e": [0.1, -1.14], "species'_gain_of_bader_electrons_with_the_hole": 0.07, "range_of_the_like_atoms'_initial-state_shifts_from_this_one_eV": [-0.16, 0.2], "correction_for_the_hole's_images_already_included_eV": 1.95}}, {"line": "Al 2p3/2", "atom": "Al6", "which_is": "surface Al bonded to 5 O, and to O of the species", "atoms_like_it_with_itself": 1, "bond_lengths_ang": {"O": [1.82, 1.87, 1.87, 1.97, 2.16], "species O": [2.03]}, "height_over_the_clean_face's_outermost_heavy_atom_ang": -1.9, "binding_energy_eV": {"r²SCAN": 79.96, "HSE06": 79.93, "PBEsol": 79.67}, "shifts": [{"from": "the substrate's own line", "eV": {"r²SCAN": 0.76, "HSE06": 0.78, "PBEsol": 0.73}, "initial-state_part_in_r²SCAN_eV": 0.66, "final-state_part_in_r²SCAN_eV": 0.1}], "in_r²SCAN": {"bader_charge_without_and_with_the_hole_e": [2.52, 2.96], "correction_for_the_hole's_images_already_included_eV": 1.69}}], "agreement_of_the_functionals": {"shifts_whose_sign_they_agree_on": 6, "shifts_whose_sign_they_disagree_on": 0, "other_shifts_within_0.1_eV_of_zero_in_one_or_more": 2, "their_mean_span": "0.06 eV, or 6% of the shifts' mean size"}, "clean_face's_top_atoms'_binding_energies_in_r²SCAN_eV": ["O bonded to H and 2 Al, 1.3 Å deep: 537.32", "O bonded to H and 2 Al, 2.4 Å deep: 537.54", "Al bonded to 5 O, 1.4 Å deep: 79.40", "Al bonded to 5 O, 3.2 Å deep: 79.84", "O bonded to H and Al, 0.0 Å deep: 536.31", "O bonded to H and Al, 0.5 Å deep: 537.19", "O bonded to H and 3 Al, 2.9 Å deep: 537.35", "Al bonded to 6 O, 2.8 Å deep: 79.67", "O bonded to 3 Al, 2.8 Å deep: 535.97", "O bonded to 3 Al, 2.8 Å deep: 536.76", "Al bonded to 4 O, 3.0 Å deep: 79.31", "O bonded to 2 Al, 2.5 Å deep: 535.84"], "structure": {"about": "In Å, with z along the outward normal. The atoms with lines are numbered, and the rest of the species and the slab's nearest atoms follow.", "cell_ang": [[14.947, 0.0, 0.0], [-0.473, 14.837, 0.0], [0.0, 0.0, 26.0]], "atoms": ["Si1 0.00 0.00 0.00", "O2 -0.51 -1.46 -0.64", "C3 -1.33 -2.29 0.28", "O4 0.10 -0.10 1.61", "C5 -0.46 -3.20 1.10", "Al6 -0.64 -2.05 -2.58", "C -1.97 0.79 2.62", "C -0.78 -0.13 2.73", "H -2.61 0.53 1.78", "H -1.65 1.83 2.50", "H -2.57 0.72 3.53", "H -1.11 -1.17 2.88", "H -0.17 0.14 3.59", "H -1.09 -3.82 1.73", "H 0.13 -3.85 0.46", "H 0.22 -2.63 1.73", "H -2.01 -2.84 -0.37", "H -1.94 -1.62 0.88", "C -2.13 3.30 -0.10", "C -0.83 2.54 -0.24", "O -1.10 1.13 -0.44", "H -2.76 3.15 -0.97", "H -2.69 2.97 0.77", "H -1.93 4.37 -0.01", "H -0.26 2.90 -1.10", "H -0.21 2.67 0.66", "C 2.87 1.37 1.15", "C 2.36 1.36 -0.28", "O 1.49 0.24 -0.55", "H 3.37 0.43 1.38", "H 3.60 2.18 1.25", "H 2.07 1.53 1.87", "H 1.85 2.29 -0.54", "H 3.20 1.24 -0.96", "H -2.72 0.93 -1.16", "O -2.44 -1.80 -2.60", "O -0.71 -3.84 -2.04", "O -0.21 -0.30 -3.07", "O 1.23 -2.33 -3.10", "H -2.62 4.90 -2.12", "O -1.10 -3.02 -4.46", "H 0.10 -4.25 -1.67", "H 3.80 -0.93 -0.86", "O 2.91 0.19 -3.16", "O 4.65 -0.82 -1.29", "O 1.49 -5.39 -1.18", "H 1.27 -6.02 -0.49", "O -3.56 0.67 -1.59", "Al 1.44 -0.68 -3.65", "O 1.47 2.78 -3.20", "O -2.98 6.57 -1.30", "O -2.65 4.96 -3.09", "O -1.54 2.31 -3.50", "H 5.84 0.90 -1.83", "H 2.98 4.88 -0.38", "Al 2.89 1.92 -3.69", "O -4.53 2.97 -3.19", "Al -2.92 -2.61 -4.18"]}, "run_times": ["the ground state of a slab in VASP, in PBEsol and then r²SCAN and then HSE06, with its answer to a field (255 atoms): 8,332 s on 16 vCPUs (Intel Xeon).", "a core hole of a slab in VASP, in PBEsol and then r²SCAN and then HSE06, 6 runs (255 atoms): 2,968 to 4,109 s each on 16 vCPUs (AMD EPYC, Intel Xeon)."]}